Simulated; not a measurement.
{"formula": "Zn2BeO3", "space_group": "Imm2", "property": "dielectric response", "method": {"name": "r²SCAN perturbation theory, at 0 K", "program": "dft", "known_error": "In our tests against measurements, in r²SCAN, electronic permittivities of main-group and closed-shell compounds were typically 4% too high (65 crystals), and static ones under 20 were 4% off (85, mostly measured at room temperature)."}, "notes": ["The indices and the reflectance, at normal incidence, hold well below the gap and above the vibrations, and the polarisability is by Clausius and Mossotti's relation. A single permittivity is a mean over directions, and the single index and the reflectance follow from the mean electronic permittivity. The principal indices are listed lowest first, and the birefringence is their spread.", "Tensors have x along a and y in the plane of a and b, and a Born tensor is that of the atom at its site's listed position, with a row for each direction of the field. An element's sites are numbered in the structure's order.", "The listed frequencies are harmonic, at Γ and transverse, with each degenerate set given once. Stability away from Γ wasn't calculated.", "The static permittivity is for a cell that keeps its shape, so it leaves out any part from a piezoelectric strain.", "The remaining notes are on the crystal's structure and ground state.", "The gap of an oxide of Zn, Cd, In or tetravalent Sn in r²SCAN is often half the real one."], "structure": {"cell": {"a": 2.985, "b": 9.104, "c": 4.371}, "sites": [["Zn", "4d", 0, 0.3382, 0], ["Be", "2a", 0, 0, 0.0028], ["O", "2b", 0, 0.5, 0.298], ["O", "4d", 0, 0.1483, 0.2114]], "relaxed_in": "r²SCAN", "starting_structure": "a calculated one from the Alexandria database"}, "values": {"static_permittivity": 8.9, "electronic_permittivity": 3.77, "ionic_permittivity": 5.13, "refractive_index": 1.94, "principal_refractive_indices": [1.93, 1.944, 1.949], "birefringence": 0.019, "reflectance_below_the_gap": 0.102, "electronic_polarisability_Å3_per_formula_unit": 6.8, "static_permittivity_tensor": [[10.5, 0, 0], [0, 8.24, 0], [0, 0, 7.97]], "electronic_permittivity_tensor": [[3.72, 0, 0], [0, 3.78, 0], [0, 0, 3.8]], "born_charges_e": [{"site": "Zn", "mean": 2.03, "tensor": [[1.97, 0, 0], [0, 2.06, 0.09], [0, -0.15, 2.06]]}, {"site": "Be", "mean": 1.94, "tensor": [[1.96, 0, 0], [0, 1.96, 0], [0, 0, 1.9]]}, {"site": "O1", "mean": -1.98, "tensor": [[-2.06, 0, 0], [0, -1.87, 0], [0, 0, -2.01]]}, {"site": "O2", "mean": -2.01, "tensor": [[-1.92, 0, 0], [0, -2.11, -0.09], [0, -0.12, -2.01]]}], "infrared_active_frequencies_cm-1": [206, 217, 250, 353, 388, 419, 471, 511, 554, 586, 608, 719, 748], "permittivity_that_each_adds": [0.03, 0.07, 0.83, 0.95, 0.88, 0.39, 1.04, 0.05, 0.06, 0.01, 0.09, 0.33, 0.41], "other_optical_frequencies_cm-1": [120, 463], "highest_polar_longitudinal_frequency_cm-1": 883}, "ground_state": {"method": "r²SCAN", "program": "dft", "energy_above_hull_meV_per_atom": 64, "magnetic_order": "none"}, "notes_on_the_results": {"notes": ["Of the 5.13 that the ions add to the mean permittivity, 1.04 comes from the vibration at 471 cm⁻¹ (kinetic energy 68% O and 26% Be), 0.95 from that at 353 cm⁻¹ (58% O and 32% Zn) and 0.88 from that at 388 cm⁻¹ (61% O and 31% Zn). The lowest vibration that adds 0.1 or more is at 250 cm⁻¹ (61% O, 23% Zn and 17% Be), and adds 0.83. The polar vibrations' mean frequency, weighted by what each adds and taken over inverse squares, is 376 cm⁻¹.", "The lowest optical vibration's kinetic energy is 91% Zn, and the highest one's 82% Be and 18% O."]}, "run_times": {"this_property": ["r²SCAN DFPT Γ-point phonons, permittivity and Born charges with their ground state (6 atoms, 243 k-points, further k-points of its own for the field's response): 36 s on 4 vCPUs (Intel Xeon 6975P-C)."]}}